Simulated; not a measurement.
{"formula": "K2SiO3", "space_group": "P2_1/c", "property": "a structure, formation energy and energy above competing phases from up to four learned potentials", "method": {"name": "a look by learned potentials, starting from the crystal as relaxed in r²SCAN", "program": "UPET 0.3.1; MACE 0.3.16; ASE 3.30", "run_in": "the learned potential PET-MAD", "as_run": ["Learned potentials relaxed the crystal again, with its symmetry kept, so the structure and all values here come from their relaxations and not from DFT's. They give no moments and no gap. This is PET-MAD's structure."], "in_general": "Up to four learned potentials, and not DFT, relax the crystal, its elements and its likeliest competing phases: PET-MAD 1.6 and PET-OMATPES, which learned r²SCAN, and PET-OMat and MACE-MPA-0, which learned PBE. The first that suits it gives the values. None has dispersion or tells magnetic orders apart. For nine in ten dense, nonmagnetic crystals, volume was within 1% of r²SCAN's, and energy above competing phases within 25 meV per atom. ASE relaxes each structure, and our own scripts compare their energies. A gas is taken as a solid, with a fixed correction to r²SCAN's gas in the potentials that learned that functional."}, "notes": ["potential | learned from | space group | volume (Å³ per atom) | formation energy (eV per atom) | height above the lowest mixture (meV per atom) | height above the formula's lowest other listed structure (meV per atom)", "Fixed settings of the potentials' relaxations of a crystal and its competing phases, unless a run says otherwise: BFGS moves the atoms and the cell together, in steps of up to 0.15 Å, until the forces are under 0.003 eV/Å or ten energies in a row lie within 0.04 meV per atom. It stops after 300 steps, or fewer in a cell of over 20 atoms, and has then settled only if its energy moved by under 2 meV per atom in the last fifth of those steps."], "values": {"volume_in_a_learned_potential_at_its_own_relaxed_structure_in_Å³_per_atom": 16.72, "formation_energy_in_a_learned_potential_at_its_own_relaxed_structures_in_eV_per_atom": -2.544, "energy_above_competing_phases_in_a_learned_potential_at_its_own_relaxed_structures_in_meV_per_atom": 5}, "structure": {"cell": {"a": 6.264, "b": 12.772, "c": 15.737, "beta": 107.32}, "sites": [["K", "4e", 0.022, 0.1144, 0.4186], ["K", "4e", 0.1102, 0.1177, 0.8604], ["K", "4e", 0.1147, 0.6978, 0.3007], ["K", "4e", 0.2723, 0.5846, 0.5284], ["K", "4e", 0.3442, 0.5048, 0.7795], ["K", "4e", 0.4232, 0.6428, 0.9978], ["Si", "4e", 0.1724, 0.1187, 0.6359], ["Si", "4e", 0.2728, 0.1515, 0.102], ["Si", "4e", 0.4688, 0.2461, 0.2863], ["O", "4e", 0.0628, 0.5848, 0.8519], ["O", "4e", 0.101, 0.063, 0.114], ["O", "4e", 0.1317, 0.235, 0.5837], ["O", "4e", 0.2771, 0.7312, 0.6573], ["O", "4e", 0.2851, 0.0399, 0.5824], ["O", "4e", 0.3066, 0.1958, 0.3373], ["O", "4e", 0.3501, 0.143, 0.7371], ["O", "4e", 0.3932, 0.1306, 0.0276], ["O", "4e", 0.47, 0.17, 0.1997]], "relaxed_in": "r²SCAN", "starting_structure": "a measured one from the Crystallography Open Database"}, "notes_on_the_results": {"notes": ["Learned potentials relaxed the crystal again, with its symmetry kept, so the structure and all values here come from their relaxations and not from DFT's. They give no moments and no gap. This is PET-MAD's structure.", "Relaxed K₂SiO₃: space group P2_1/c, 72 atoms in the primitive cell, 16.72 Å³ per atom, 2.55 g/cm³", "{\"group\": \"P2_1/c\", \"cell\": {\"a\": 6.265, \"b\": 12.778, \"c\": 15.748, \"beta\": 107.32}, \"sites\": [[\"K\", \"4e\", 0.0212, 0.1136, 0.4184], [\"K\", \"4e\", 0.1137, 0.1176, 0.8613], [\"K\", \"4e\", 0.1141, 0.6979, 0.2998], [\"K\", \"4e\", 0.272, 0.5845, 0.5283], [\"K\", \"4e\", 0.3453, 0.5045, 0.7798], [\"K\", \"4e\", 0.4234, 0.6425, 0.9971], [\"Si\", \"4e\", 0.1718, 0.1188, 0.6355], [\"Si\", \"4e\", 0.2722, 0.1514, 0.102], [\"Si\", \"4e\", 0.4684, 0.2464, 0.2862], [\"O\", \"4e\", 0.0625, 0.5841, 0.8522], [\"O\", \"4e\", 0.1006, 0.0629, 0.114], [\"O\", \"4e\", 0.1303, 0.2352, 0.5834], [\"O\", \"4e\", 0.2774, 0.7311, 0.6575], [\"O\", \"4e\", 0.2852, 0.0409, 0.5817], [\"O\", \"4e\", 0.3062, 0.196, 0.3373], [\"O\", \"4e\", 0.3496, 0.143, 0.7366], [\"O\", \"4e\", 0.3938, 0.13, 0.0281], [\"O\", \"4e\", 0.4694, 0.1701, 0.1997]]}", "Neighbours: K1 has 6 O at 2.70 to 2.93 Å. K2 has 6 O (5 at 2.69 to 2.81 and 1 at 3.24 Å). K3 has 6 O at 2.63 to 2.95 Å [2 more O at 3.45 to 3.55 Å]. K4 has 5 O at 2.57 to 2.85 Å [1 more O at 3.48 Å]. K5 has 6 O at 2.58 to 2.79 Å [1 more O at 3.43 Å]. K6 has 8 O at 2.74 to 3.60 Å, 2 K at 3.36 and 3.44 Å and 1 Si at 3.53 Å [1 more O at 4.13 Å]. Si1, Si2 and Si3 have 4 O at 1.59 to 1.68 Å [SiO₄ tetrahedron, angles 103 to 118°]. O1 and O5 have 1 Si at 1.60 Å and 5 K at 2.58 to 3.24 Å. O2 and O6 have 1 Si at 1.61 Å and 5 K at 2.70 to 2.87 Å. O3 has 2 Si at 1.68 Å (133° apart) and 5 K (2 at 2.85 to 2.93 and 3 at 3.48 to 3.60 Å). O4 has 1 Si at 1.60 Å and 6 K (4 at 2.74 to 2.87 and 2 at 3.35 to 3.43 Å). O7 and O9 have 2 Si at 1.68 Å (130 to 132° apart) and 2 K at 2.63 to 2.81 Å. O8 has 1 Si at 1.59 Å and 4 K (3 at 2.57 to 2.85 and 1 at 3.19 Å). The shortest Si–Si distance is 3.04 Å and K–Si 3.22 Å.", "PET-MAD | r²SCAN | P2_1/c | 16.72 | −2.544 | −25 | 5", "PET-OMATPES | r²SCAN | P2_1/c | 16.68 | −2.548 | −24 | 6", "PET-OMat | PBE | P2_1/c | 17.80 | −2.326 | −26 | −3", "MACE-MPA-0 | PBE | P2_1/c | 17.79 | −2.287 | −27 | −9", "Each potential's energies are on its own scale. It relaxed the elements too, and the listed phases that were likeliest to compete: 4 compounds of other formulas and 2 other structures of this formula. In PET-MAD the energy above these competing phases is 5 meV per atom, which is the height above the lowest other listed structure.", "In each potential, the lowest mixture is 62% K₆Si₂O₇ (from the Materials Project, space group P2_1/c) and 38% K₂Si₂O₅ (structure by analogy, space group P2_1/c), by atoms. In each potential, the formula's lowest other listed structure is K₂SiO₃ (structure by analogy, space group Cmce).", "Relaxing the crystal took 13 steps in PET-MAD, 17 steps in PET-OMATPES (from PET-MAD's result), 62 steps in PET-OMat and 63 steps in MACE-MPA-0."]}, "run_times": {"this_calculation": ["The learned potentials MACE-MPA-0, PET-MAD, PET-OMat and PET-OMATPES, relaxation in each, 12 runs: from 22 s (2 atoms) to 2.4 min (72 atoms) on 4 vCPUs, summing to 15 min."]}}